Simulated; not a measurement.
{"formula": "CuAs2O4", "space_group": "P4_2/mbc", "property": "the optical frequencies, with the atoms that move in each", "method": {"name": "lattice dynamics at Γ, starting from the crystal as relaxed in AM05", "program": "VASP 6.6.1", "run_in": "AM05", "as_run": ["VASP calculated the vibrations at Γ from displacements in AM05, for the relaxed crystal, in its magnetic order."], "in_general": "The harmonic frequencies at the zone centre of the primitive cell are calculated in the ground state's own method and magnetic order, for a metal or an insulator. They leave out the longitudinal shift, anharmonicity and the rest of the zone, so they can't show that a crystal is stable. Against 15 or more crystals' measurements, r²SCAN's and HSE06's highest frequency was typically 2 or 3% off, more if soft. Our DFT code gives the force constants, or VASP the forces on displaced atoms, from which our own scripts take them. The scripts impose the crystal's symmetry and the acoustic sum rule, and find the modes."}, "notes": ["VASP calculated the vibrations at Γ from displacements in AM05, for the relaxed crystal, in its magnetic order."], "caution": "Some of these results are doubtful; see the notes after them.", "values": {"lowest_optical_vibration_at_Γ_in_cm⁻¹": 18, "highest_vibration_at_Γ_without_the_longitudinal_shift_in_cm⁻¹": 749}, "structure": {"cell": {"a": 9.006, "c": 5.584}, "sites": [["Cu", "4d", 0, 0.5, 0.25], ["As", "8h", 0.1541, 0.213, 0], ["O", "8g", 0.2154, 0.7154, 0.25], ["O", "8h", 0.1128, 0.4068, 0]], "relaxed_in": "AM05", "starting_structure": "a measured one from the Crystallography Open Database"}, "notes_on_the_results": {"notes": ["Optical vibrations at Γ in cm⁻¹, each with the element that has the largest share of its kinetic energy: 18 (72% As), 26 (×2, 57% As), 28 (72% O), 39 (×2, 54% Cu), 42 (73% As), 45 (57% As), 49 (×2, 65% As), 56 (67% O), 94 (×2, 82% Cu), 95 (61% As), 105 (×2, 79% O), 105 (×2, 58% O), 112 (66% As), 112 (63% As), 118 (68% As), 152 (47% O), 158 (50% O), 165 (×2, 60% As), 165 (54% As), 171 (43% Cu), 173 (×2, 56% Cu), 179 (45% Cu), 179 (60% As), 230 (67% As), 232 (×2, 35% Cu), 239 (72% As), 251 (×2, 69% O), 259 (×2, 48% As), 274 (71% O), 290 (66% O), 350 (×2, 82% O), 350 (52% O), 365 (57% O), 386 (×2, 38% O), 398 (44% O), 406 (×2, 99% O), 408 (48% O), 414 (67% O), 422 (×2, 70% O), 430 (73% O), 452 (85% O), 453 (×2, 85% O), 454 (85% O), 466 (79% O), 471 (×2, 75% O), 497 (79% O), 531 (75% O), 531 (75% O), 535 (99% O), 541 (100% O), 553 (×2, 89% O), 556 (×2, 91% O), 599 (89% O), 608 (90% O), 661 (×2, 88% O), 719 (91% O), 721 (×2, 90% O), 728 (90% O), 733 (90% O), 749 (89% O). In a polar crystal these are the transverse frequencies.", "The lowest frequency is too near zero to tell whether the crystal would distort, since for such a vibration a real one under 20 cm⁻¹ can't be told from an imaginary one.", "Each element's frequency in cm⁻¹, if one of its atoms moved in every primitive cell, all in step, with the other atoms held, as a root mean square over sites and directions: Cu 244, As 268 and O 449. The root mean square of all the frequencies at Γ, with the three acoustic ones as zero, is 380 cm⁻¹."], "on_the_method": {"caveats": ["The lowest frequency is too near zero to tell whether the crystal would distort, since for such a vibration a real one under 20 cm⁻¹ can't be told from an imaginary one."]}}, "run_times": {"this_calculation": ["VASP, AM05 forces in one displaced cell for Γ phonons, 16 runs (28 atoms, 54 k-points, spin-polarised): 7.9 to 19 min each on 16 vCPUs, summing to 4.0 h."]}}